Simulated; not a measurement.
{"formula": "K3Er(SO4)3", "space_group": "Pc", "property": "electric field gradients and quadrupole couplings", "method": {"name": "r²SCAN", "program": "our DFT code", "known_error": "In our tests on 74 crystals, 83 quadrupole couplings of various elements lay typically 10% from the measured ones, and within 25% four times in five, though small ones can be far off."}, "notes": ["The gradients are for atoms at rest. Vzz is the tensor's principal value of largest size. A coupling is the size of eQVzz/h, for the isotope's tabulated quadrupole moment Q (Stone, IAEA, INDC(NDS)-0833, 2021). A site's number counts its element's sites in the structure's order.", "Any hyperfine field from the 4f moments of Er is left out.", "The remaining notes are on the crystal's structure and ground state.", "Er is calculated as trivalent, with its 4f electrons held in the core, so their moment and levels are left out. Its PAW file is pslibrary's, regenerated with an added f projector that was set by agreement with VASP.", "The gap in r²SCAN is usually too narrow, but the 4f levels that are left out, above all Pr's and Tb's, can really lie inside a wide gap, and make the real one narrower still."], "caution": "Some of these results are doubtful; see the notes after them.", "structure": {"cell": {"a": 9.19, "b": 14.648, "c": 8.982, "beta": 110.94}, "sites": [["K", "2a", 0, 0.013, 0], ["K", "2a", 0.1123, 0.4445, 0.2179], ["K", "2a", 0.1656, 0.2634, 0.9271], ["K", "2a", 0.5171, 0.487, 0.0128], ["K", "2a", 0.6176, 0.0758, 0.1751], ["K", "2a", 0.6412, 0.2634, 0.8881], ["Er", "2a", 0.3386, 0.1449, 0.4318], ["Er", "2a", 0.8469, 0.3256, 0.4729], ["S", "2a", 0.0043, 0.1936, 0.2551], ["S", "2a", 0.2624, 0.3461, 0.6301], ["S", "2a", 0.3539, 0.0456, 0.8057], ["S", "2a", 0.5062, 0.3101, 0.2686], ["S", "2a", 0.7618, 0.1552, 0.6136], ["S", "2a", 0.8363, 0.4479, 0.8189], ["O", "2a", 0.0718, 0.1436, 0.4087], ["O", "2a", 0.1015, 0.3201, 0.6206], ["O", "2a", 0.138, 0.202, 0.1978], ["O", "2a", 0.2124, -0.0028, 0.8087], ["O", "2a", 0.2566, 0.4301, 0.5405], ["O", "2a", 0.3271, 0.2705, 0.5614], ["O", "2a", 0.3398, 0.0571, 0.6375], ["O", "2a", 0.3573, 0.3565, 0.7998], ["O", "2a", 0.3788, 0.3714, 0.1816], ["O", "2a", 0.3805, 0.1323, 0.8907], ["O", "2a", 0.4455, 0.2159, 0.2705], ["O", "2a", 0.4844, 0.0198, 0.3837], ["O", "2a", 0.5866, 0.3423, 0.4359], ["O", "2a", 0.5986, 0.156, 0.6086], ["O", "2a", 0.6297, 0.3071, 0.1978], ["O", "2a", 0.6739, 0.4371, 0.8074], ["O", "2a", 0.7687, 0.1674, 0.4511], ["O", "2a", 0.8375, 0.07, 0.6866], ["O", "2a", 0.8442, 0.237, 0.7037], ["O", "2a", 0.8485, 0.4348, 0.6586], ["O", "2a", 0.8748, 0.1448, 0.1376], ["O", "2a", 0.8874, 0.4559, 0.3653], ["O", "2a", 0.9404, 0.3847, 0.9345], ["O", "2a", 0.9541, 0.2854, 0.2848]], "relaxed_in": "r²SCAN", "starting_structure": "a calculated one from the Materials Project"}, "values": {"sites": {"K1": {"Vzz_1e21_V_per_m2": 2.65, "asymmetry": 0.85, "Vzz_axis": "at 77° to its shortest bond (to O)", "isotope": "39K", "quadrupole_coupling_size_MHz": 3.86, "highest_NQR_line_MHz": 2.15}, "K2": {"Vzz_1e21_V_per_m2": 2.28, "asymmetry": 0.56, "Vzz_axis": "at 66° to its shortest bond (to O)", "isotope": "39K", "quadrupole_coupling_size_MHz": 3.33, "highest_NQR_line_MHz": 1.75}, "K3": {"Vzz_1e21_V_per_m2": 2.2, "asymmetry": 0.69, "Vzz_axis": "at 82° to its shortest bond (to O)", "isotope": "39K", "quadrupole_coupling_size_MHz": 3.2, "highest_NQR_line_MHz": 1.72}, "K4": {"Vzz_1e21_V_per_m2": 2.21, "asymmetry": 0.24, "Vzz_axis": "at 64° to its shortest bond (to O)", "isotope": "39K", "quadrupole_coupling_size_MHz": 3.22, "highest_NQR_line_MHz": 1.63}, "K5": {"Vzz_1e21_V_per_m2": 1.87, "asymmetry": 0.32, "Vzz_axis": "at 77° to its shortest bond (to O)", "isotope": "39K", "quadrupole_coupling_size_MHz": 2.72, "highest_NQR_line_MHz": 1.39}, "K6": {"Vzz_1e21_V_per_m2": 0.45, "asymmetry": 0.64, "Vzz_axis": "at 55° to its shortest bond (to O)", "isotope": "39K", "quadrupole_coupling_size_MHz": 0.662, "highest_NQR_line_MHz": 0.352}, "Er1": {"Vzz_1e21_V_per_m2": null}, "Er2": {"Vzz_1e21_V_per_m2": null}, "S1": {"Vzz_1e21_V_per_m2": -1.31, "asymmetry": 0.95, "isotope": "33S", "quadrupole_coupling_size_MHz": 2.19, "highest_NQR_line_MHz": 1.25}, "S2": {"Vzz_1e21_V_per_m2": -2.43, "asymmetry": 0.98, "isotope": "33S", "quadrupole_coupling_size_MHz": 4.08, "highest_NQR_line_MHz": 2.34}, "S3": {"Vzz_1e21_V_per_m2": -1.88, "asymmetry": 0.27, "isotope": "33S", "quadrupole_coupling_size_MHz": 3.16, "highest_NQR_line_MHz": 1.6}, "S4": {"Vzz_1e21_V_per_m2": -1.87, "asymmetry": 0.58, "isotope": "33S", "quadrupole_coupling_size_MHz": 3.13, "highest_NQR_line_MHz": 1.65}, "S5": {"Vzz_1e21_V_per_m2": -1.54, "asymmetry": 0.58, "isotope": "33S", "quadrupole_coupling_size_MHz": 2.58, "highest_NQR_line_MHz": 1.36}, "S6": {"Vzz_1e21_V_per_m2": -2.28, "asymmetry": 0.52, "isotope": "33S", "quadrupole_coupling_size_MHz": 3.83, "highest_NQR_line_MHz": 2.0}, "O1": {"Vzz_1e21_V_per_m2": 13.2, "asymmetry": 0.2, "isotope": "17O", "quadrupole_coupling_size_MHz": 8.16, "highest_NQR_line_MHz": 2.43}, "O2": {"Vzz_1e21_V_per_m2": 14.1, "asymmetry": 0.06, "isotope": "17O", "quadrupole_coupling_size_MHz": 8.72, "highest_NQR_line_MHz": 2.61}, "O3": {"Vzz_1e21_V_per_m2": 12.7, "asymmetry": 0.1, "isotope": "17O", "quadrupole_coupling_size_MHz": 7.84, "highest_NQR_line_MHz": 2.35}, "O4": {"Vzz_1e21_V_per_m2": 12.8, "asymmetry": 0.18, "isotope": "17O", "quadrupole_coupling_size_MHz": 7.94, "highest_NQR_line_MHz": 2.37}, "O5": {"Vzz_1e21_V_per_m2": 13.1, "asymmetry": 0.05, "isotope": "17O", "quadrupole_coupling_size_MHz": 8.13, "highest_NQR_line_MHz": 2.44}, "O6": {"Vzz_1e21_V_per_m2": 14.1, "asymmetry": 0.04, "isotope": "17O", "quadrupole_coupling_size_MHz": 8.74, "highest_NQR_line_MHz": 2.62}, "O7": {"Vzz_1e21_V_per_m2": 13.6, "asymmetry": 0.05, "isotope": "17O", "quadrupole_coupling_size_MHz": 8.4, "highest_NQR_line_MHz": 2.52}, "O8": {"Vzz_1e21_V_per_m2": 13.3, "asymmetry": 0.07, "isotope": "17O", "quadrupole_coupling_size_MHz": 8.21, "highest_NQR_line_MHz": 2.46}, "O9": {"Vzz_1e21_V_per_m2": 12.7, "asymmetry": 0.09, "isotope": "17O", "quadrupole_coupling_size_MHz": 7.86, "highest_NQR_line_MHz": 2.36}, "O10": {"Vzz_1e21_V_per_m2": 12.7, "asymmetry": 0.11, "isotope": "17O", "quadrupole_coupling_size_MHz": 7.88, "highest_NQR_line_MHz": 2.36}, "O11": {"Vzz_1e21_V_per_m2": 13.9, "asymmetry": 0.26, "isotope": "17O", "quadrupole_coupling_size_MHz": 8.61, "highest_NQR_line_MHz": 2.55}, "O12": {"Vzz_1e21_V_per_m2": 12.7, "asymmetry": 0.14, "isotope": "17O", "quadrupole_coupling_size_MHz": 7.89, "highest_NQR_line_MHz": 2.36}, "O13": {"Vzz_1e21_V_per_m2": 13.0, "asymmetry": 0.1, "isotope": "17O", "quadrupole_coupling_size_MHz": 8.07, "highest_NQR_line_MHz": 2.42}, "O14": {"Vzz_1e21_V_per_m2": 14.0, "asymmetry": 0.2, "isotope": "17O", "quadrupole_coupling_size_MHz": 8.69, "highest_NQR_line_MHz": 2.59}, "O15": {"Vzz_1e21_V_per_m2": 12.7, "asymmetry": 0.17, "isotope": "17O", "quadrupole_coupling_size_MHz": 7.88, "highest_NQR_line_MHz": 2.35}, "O16": {"Vzz_1e21_V_per_m2": 13.1, "asymmetry": 0.01, "isotope": "17O", "quadrupole_coupling_size_MHz": 8.08, "highest_NQR_line_MHz": 2.42}, "O17": {"Vzz_1e21_V_per_m2": 13.2, "asymmetry": 0.2, "isotope": "17O", "quadrupole_coupling_size_MHz": 8.16, "highest_NQR_line_MHz": 2.43}, "O18": {"Vzz_1e21_V_per_m2": 12.9, "asymmetry": 0.13, "isotope": "17O", "quadrupole_coupling_size_MHz": 7.97, "highest_NQR_line_MHz": 2.38}, "O19": {"Vzz_1e21_V_per_m2": 12.8, "asymmetry": 0.19, "isotope": "17O", "quadrupole_coupling_size_MHz": 7.93, "highest_NQR_line_MHz": 2.36}, "O20": {"Vzz_1e21_V_per_m2": 14.0, "asymmetry": 0.01, "isotope": "17O", "quadrupole_coupling_size_MHz": 8.68, "highest_NQR_line_MHz": 2.6}, "O21": {"Vzz_1e21_V_per_m2": 13.0, "asymmetry": 0.11, "isotope": "17O", "quadrupole_coupling_size_MHz": 8.06, "highest_NQR_line_MHz": 2.41}, "O22": {"Vzz_1e21_V_per_m2": 13.9, "asymmetry": 0.09, "isotope": "17O", "quadrupole_coupling_size_MHz": 8.63, "highest_NQR_line_MHz": 2.58}, "O23": {"Vzz_1e21_V_per_m2": 13.2, "asymmetry": 0.06, "isotope": "17O", "quadrupole_coupling_size_MHz": 8.14, "highest_NQR_line_MHz": 2.44}, "O24": {"Vzz_1e21_V_per_m2": 13.3, "asymmetry": 0.27, "isotope": "17O", "quadrupole_coupling_size_MHz": 8.22, "highest_NQR_line_MHz": 2.43}}}, "ground_state": {"method": "r²SCAN", "program": "our DFT code", "energy_above_hull_meV_per_atom": 0, "magnetic_order_without_4f_moments": "none"}, "notes_on_the_results": {"notes": ["In 10²¹ V/m², Vzz comes out as +7.22 (asymmetry 0.68) at Er1 and −9.68 (asymmetry 0.61) at Er2. That isn't given as a value, since the 4f electrons are frozen as a round shell, which leaves out their own gradient.", "Where the asymmetry is near 1, Vzz's sign and axis say little."]}, "run_times": {"this_property": ["Our DFT code, r²SCAN single point with electric field gradients (76 atoms, 48 k-points): 4.6 min on 16 vCPUs (Intel Xeon)."]}}